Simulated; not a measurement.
{"formula": "InIrO4", "space_group": "P2/c", "property": "relaxed structure and formation energy", "method": {"name": "r²SCAN", "program": "Our DFT code, and our DFT code for spin–orbit coupling, in r²SCAN's locally collinear form", "known_error": "On oxides and halides in our tests, it missed measured formation enthalpies by 0.07 eV per atom and volumes by 1% on average. Its competing phases and elements may have used one too. Put on one zero, their energies agreed within 0.13 meV per atom in nine of ten, but about one magnetic run in fifty ended in another state."}, "notes": ["A learned potential took the relaxation's first steps, and DFT finished it. No distortion of lower symmetry was looked for, except any that an order of spins or orbitals brings, so the crystal may be unstable against one.", "The hull is built from a list of measured and predicted phases of these elements, in the same method. Most of those were relaxed by a learned potential and then loosely by DFT, which in a few left the potential's cell as it was.", "In our tests the cohesive energies of 22 transition metals missed by 0.4 eV per atom on average, and a compound carries its elements' errors in proportion.", "The states at the Fermi level are averaged over about 0.1 eV.", "A label such as O1 counts that element's sites, in the structure's order.", "The formation energy is relative to tetragonal In, fcc Ir and O₂ molecules.", "Without a U, r²SCAN can turn an insulating oxide or halide with moments into a metal.", "The magnetic orders were compared without spin–orbit coupling, which is strong on Ir, and can change which is lowest.", "r²SCAN can give a metal moments that are too large, or that the real one lacks, and can choose the wrong order."], "caution": "Some of these results are doubtful; see the notes after them.", "values": {"formation_energy_eV_per_atom": -1.167, "energy_above_hull_meV_per_atom": 81, "cohesive_energy_eV_per_atom": 4.65, "band_gap_eV": 0.0, "states_at_fermi_level_per_eV_per_atom": 0.37, "unenhanced_sommerfeld_coefficient_mJ_per_K2_per_mol_of_atoms": 0.87, "density_g_per_cm3": 8.72, "volume_Å3_per_atom": 11.77, "magnetic_order": "antiferromagnetic", "kind_of_order_is_decided_in_this_method": true, "net_moment_μB_per_formula_unit": 0.0, "formation_energy_with_spin_orbit_eV_per_atom": -1.189, "band_gap_with_spin_orbit_eV": 0.0, "states_at_fermi_level_with_spin_orbit_per_eV_per_atom": 0.31, "dimensions_of_bonding": 3, "is_polar": false, "nearest_neighbours_Å": {"Ir–O": 1.92, "In–O": 2.12}, "neighbours": {"In": "6 O (2 at 2.12, 2 at 2.17 and 2 at 2.20 Å) [InO₆ octahedron, angles 82 to 102°]", "Ir": "6 O (2 at 1.92, 2 at 1.98 and 2 at 1.99 Å) [IrO₆ octahedron, angles 76 to 97°]", "O1": "1 Ir at 1.92 Å and 2 In at 2.12 and 2.20 Å", "O2": "2 Ir at 1.98 and 1.99 Å and 1 In at 2.17 Å"}, "shortest_distances_of_other_pairs_Å": {"Ir–Ir": 3.14, "In–In": 3.24, "In–Ir": 3.61}, "lowest_mixture_of_other_formulas": [{"formula": "IrO2", "space_group": "P4_2/mnm", "share_of_atoms": 0.5, "formation_energy_eV_per_atom": -0.949, "structure_is_from": "the Materials Project"}, {"formula": "In2O3", "space_group": "Ia-3", "share_of_atoms": 0.417, "formation_energy_eV_per_atom": -1.851, "structure_is_from": "the Materials Project"}, {"formula": "O2", "space_group": "C2/m", "share_of_atoms": 0.083, "formation_energy_eV_per_atom": -0.028, "structure_is_from": "the Materials Project"}], "energy_above_that_mixture_meV_per_atom": 81}, "structure": {"cell": {"a": 4.616, "b": 5.768, "c": 5.313, "beta": 92.75}, "sites": [["In", "2e", 0, 0.1615, 0.25], ["Ir", "2f", 0.5, 0.6448, 0.25], ["O", "4g", 0.2467, 0.1269, 0.596], ["O", "4g", 0.2839, 0.3967, 0.0607]], "relaxed_in": "r²SCAN", "before_relaxation": {"source": "a calculated one from the Open Quantum Materials Database", "space_group": "P2/c", "cell": {"a": 4.681, "b": 5.774, "c": 5.283, "beta": 92.57}, "sites": [["In", "2e", 0, 0.1659, 0.25], ["Ir", "2f", 0.5, 0.6475, 0.25], ["O", "4g", 0.2467, 0.1238, 0.5976], ["O", "4g", 0.2812, 0.4, 0.0612]]}}, "notes_on_the_results": {"notes": ["The values with spin–orbit coupling rest on a further run, with no atom moved and the spins started along c. All the others leave it out. In our tests on six compounds, our DFT code and VASP differed by 0.01 eV per atom on average in the coupling's effect on the formation energy. The states vary steeply with energy near the Fermi level, so their average can be far from the density at that level itself.", "Through its 6 O, In shares edges with 2 In, and corners with 8 Ir. Through its 6 O, Ir shares edges with 2 Ir, and corners with 8 In.", "Another structure of this formula, one from OQMD in space group P2_1/c, lies 56 meV per atom below the crystal. That structure has a formation energy of −1.224 eV per atom and 11.7 Å³ per atom, and is listed with 12 atoms in its primitive cell. On its own mesh of k-points, that structure's gap is zero in r²SCAN (a full calculation may find another magnetic order, and a gap that differs by about 1 eV).", "By the formula's charges, its Ir has four 5d electrons, and in an octahedron spin–orbit coupling usually leaves such an ion with no moment (J = 0). So the real crystal may well have no moments on Ir, and no order of them. In our tests K₂OsBr₆ and Ba₂YIrO₆ kept their moments even with the coupling, though both are really non-magnetic (Warzanowski et al., doi:10.1103/PhysRevB.108.125120, 2023; and Hammerath et al., arXiv:1707.06027, 2017).", "The run with the coupling was started afresh, and also from larger moments. The starts ended within 0.1 meV per atom of each other, and the first is given. The spins' common axis was held where it started, and another may be lower in energy.", "With spin–orbit coupling, Ir's spin density can point many ways within each atom, and r²SCAN has no unique form for that. The run with it takes the locally collinear form, which follows the spin's direction at each point. The gap and Ir's spin can depend strongly on that choice, and on the code. The projected form, which is our DFT code's default and takes only the spin along one axis, tends to give narrower gaps, and the multicollinear form wider ones. None is known to be the most accurate. We haven't tested this form's energies or densities of states against another code."]}, "run_times": {"relaxation_and_ground_state": ["The learned potential PET-MAD, first guess at the structure, which DFT may not use (12 atoms): 11 s on 4 vCPUs (AMD EPYC).", "Our DFT code, r²SCAN single point, 2 runs (12 atoms): 9 s (180 k-points, light settings) and 11 s (60 k-points, spin-polarised) on 4 vCPUs (AMD EPYC).", "Our DFT code, r²SCAN single point, 20 runs (spin-polarised): from 8 s (12 atoms, 192 k-points, light settings) to 33 s (24 atoms, 336 k-points) on 16 vCPUs (AMD EPYC), summing to 4.5 min.", "Our DFT code, r²SCAN relaxation, 3 runs (spin-polarised): from 23 s (12 atoms, 280 k-points, 6 steps) to 41 s (24 atoms, 144 k-points, 9 steps) on 16 vCPUs (AMD EPYC), summing to 92 s.", "Our DFT code, r²SCAN single point with band energies (24 atoms, 336 k-points, bands at 256 k-points, spin-polarised): 80 s on 16 vCPUs (AMD EPYC).", "Our DFT code, r²SCAN single point (24 atoms, 80 k-points, with the density of states on a finer mesh, spin-polarised): 1.9 min on 16 vCPUs (Intel Xeon).", "Our DFT code, r²SCAN+SOC single point, 2 runs (24 atoms, 80 k-points, with the density of states on a finer mesh): 3.4 to 19 min each on 16 vCPUs (Intel Xeon).", "Together these used 8.4 vCPU-hours."]}}